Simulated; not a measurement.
{"material": "amorphous Al₀.₉Nb₀.₁O₁.₆ on monolayer MoS₂", "family": "amorphous insulators on monolayer channels", "design": {"channel": "MoS2", "host": "Al", "guest": "Nb", "share": 0.1, "nitrogen": 0}, "what": "one periodic stack of amorphous Al₀.₉Nb₀.₁O₁.₆ and monolayer MoS₂, with two interfaces", "formula": "Al45Mo12Nb5H8O84S24", "method": "A stack is periodic, with one perfect trigonal prismatic sheet of 12 formula units between the two faces of a film of the insulator. The film was melted and quenched alone by the learned potential PET-MAD, with every mass set to 25 u, and four hydrogens on each face, which extra anions balance (two H₂O in an oxide). Restraints kept it within 21 Å, the anions apart, and each hydrogen on an anion near its face. That potential, with D3's dispersion, laid the sheet on the film and set the stack's height. Then r²SCAN+rVV10 relaxed its atoms for up to about eight steps at Γ, and r²SCAN at one other k-point lined up the sheet and the film's middle by the potentials at their atoms. The insulator's edges are medians over 6 cells of the glass alone, which PET-MAD quenched and r²SCAN relaxed. They are from PBE0 with 1/ε∞ of exact exchange, in one snapshot of PET-MAD's zero-point and 300 K vibrations. The sheet is cut from the 2H crystal, as r²SCAN+rVV10 relaxes that. Its edges are the free sheet's in HSE06, each moved as spin–orbit coupling moves r²SCAN's. The code is our DFT code, but for the crystal, the spin–orbit shifts and the glass's ε∞, which are VASP's.", "check_against_measurements": {"summary": "This method failed its check, against 20 barriers for holes by photoemission on MoS₂ and WS₂ of one or more layers. A change of insulator was 1.31 eV off (root mean square), where 0.5 was allowed and predicting no change gives 1.28. The values were 1.0 eV off, and the worst, one each of TiO₂ and ZnO, 2.5 eV. Three changes of channel on silica were 0.95 eV off, against 0.57. Six conduction edges by internal photoemission were from 0.4 eV too low to 1.4 eV too high. These figures are from before hydrogen was tethered to the anions in the melt. The channel's gap, which the barrier for electrons subtracts, is unchecked, as are the density, the permittivity and the bonds.", "properties": {}}, "caveats": ["The barriers rest on the dipoles of the film's faces, which the potential and the assumed amount of hydrogen set, and the standard errors leave that out. The potential feels no long-range field, and nothing keeps a film unpolarised. So a stack's barriers are for the film's middle, between faces whose own can differ by 2 eV. An insulator that is grown on a sheet may meet it quite differently, and its screening of the sheet's gap isn't included.", "A stack has a gap if r²SCAN gives it over 0.3 eV at its one k-point. The others are averaged in, and the mean is unsound if they are the majority.", "By our own rule, a cell is partly crystallised if its cations' strongest Bragg peak is over half a perfect crystal's. Glassy ones have 0.15 to 0.4 of it, and some lie between.", "The hybrid's gaps of these glasses can miss those of real films by about 2 eV either way. Silica's is 9.9 eV against a measured 8.9 (Afanas'ev and Stesmans, 2000).", "The quick quench leaves defects in some films, such as molecules of water, or silicon with under four anions."], "against_photoemission": "This very pair wasn't compared. In the check's Al₂O₃ on monolayer MoS₂, the insulator's conduction edge over the channel's valence edge is 0.31 eV above one group's measured value, and the barrier for holes is 0.61 eV below one group's measured value. In the check's Al₂O₃ on multilayer MoS₂, the barrier for holes is within 0.1 eV of the median of 2 series of measurements (whose values span 0.0 eV). This design may miss by another amount.", "this_stack": {"electron_barrier_ev": 1.974, "hole_barrier_ev": 2.861, "r2scan_gap_at_one_k_point_ev": 1.981}, "mean_of_all_stacks": {"electron_barrier_ev": 1.982, "hole_barrier_ev": 2.853, "percent_with_a_gap": 100.0}, "partly_crystallised": false, "strongest_bragg_peak_of_the_cations": 0.169, "closest_pair_across_without_hydrogen": {"atoms": "S–O", "angstrom": 2.82}, "hydrogens_on_no_anion": 0, "oxygens_with_two_or_more_hydrogens": 0, "quench_ps": 14.1, "structure_from_learned_potential": {"lattice_angstrom": [[11.0, 0.0, 0.0], [-5.5, 9.526, 0.0], [0.0, 0.0, 25.011]], "sites_fractional": [["Mo", 0.1734, 0.692, 0.0538], ["S", 0.8411, 0.3591, 0.9915], ["S", 0.84, 0.3578, 0.116], ["Mo", 0.3412, 0.0257, 0.0523], ["S", 0.007, 0.6914, 0.9919], ["S", 0.0065, 0.6927, 0.1161], ["Mo", 0.1746, 0.1928, 0.0526], ["S", 0.8384, 0.8576, 0.9925], ["S", 0.8402, 0.8595, 0.1156], ["Mo", 0.3408, 0.5248, 0.0534], ["S", 0.0063, 0.1918, 0.991], ["S", 0.0077, 0.1912, 0.1154], ["Mo", 0.5076, 0.8586, 0.053], ["S", 0.1734, 0.5259, 0.9921], ["S", 0.1742, 0.5253, 0.1157], ["Mo", 0.5083, 0.3584, 0.053], ["S", 0.172, 0.0244, 0.991], ["S", 0.1765, 0.0285, 0.114], ["Mo", 0.6731, 0.69, 0.0539], ["S", 0.3423, 0.3592, 0.9908], ["S", 0.3412, 0.3581, 0.1152], ["Mo", 0.84, 0.0257, 0.0531], ["S", 0.5073, 0.6909, 0.9911], ["S", 0.5072, 0.692, 0.1157], ["Mo", 0.6743, 0.1913, 0.0533], ["S", 0.3395, 0.8568, 0.9908], ["S", 0.3407, 0.8599, 0.1151], ["Mo", 0.8404, 0.5247, 0.0539], ["S", 0.5087, 0.1923, 0.9906], ["S", 0.507, 0.1919, 0.1151], ["Mo", 0.007, 0.8586, 0.0536], ["S", 0.6752, 0.525, 0.9913], ["S", 0.673, 0.5236, 0.1159], ["Mo", 0.0068, 0.3581, 0.0538], ["S", 0.6738, 0.0252, 0.9907], ["S", 0.675, 0.0249, 0.1151], ["O", 0.41, 0.3227, 0.5581], ["O", 0.4007, 0.8236, 0.7861], ["Nb", 0.2395, 0.2184, 0.5124], ["O", 0.7471, 0.0189, 0.6825], ["Al", 0.451, 0.1994, 0.4066], ["O", 0.9701, 0.8012, 0.7856], ["Al", 0.4318, 0.7514, 0.847], ["Al", 0.0527, 0.2225, 0.8443], ["O", 0.18, 0.8227, 0.4668], ["O", 0.2534, 0.6425, 0.8622], ["Al", 0.6316, 0.9282, 0.3477], ["O", 0.3765, 0.2715, 0.3575], ["O", 0.8111, 0.9449, 0.7847], ["O", 0.9203, 0.3662, 0.5145], ["Al", 0.6409, 0.1091, 0.6992], ["O", 0.1316, 0.3461, 0.338], ["O", 0.9884, 0.638, 0.5382], ["O", 0.5604, 0.4797, 0.7517], ["O", 0.7956, 0.7611, 0.7035], ["O", 0.6252, 0.9436, 0.4172], ["O", 0.1992, 0.2561, 0.4375], ["O", 0.1082, 0.0352, 0.5012], ["O", 0.8781, 0.1342, 0.8564], ["O", 0.2565, 0.5663, 0.7488], ["O", 0.9784, 0.0665, 0.3911], ["Nb", 0.7588, 0.2529, 0.5722], ["Al", 0.2421, 0.5052, 0.8214], ["O", 0.5686, 0.7423, 0.7242], ["Al", 0.5322, 0.5, 0.8207], ["Al", 0.305, 0.8867, 0.3464], ["O", 0.9058, 0.8371, 0.8762], ["O", 0.1748, 0.3721, 0.8802], ["O", 0.6334, 0.5297, 0.4505], ["O", 0.4181, 0.249, 0.4701], ["O", 0.5695, 0.0468, 0.2211], ["O", 0.7641, 0.7062, 0.2282], ["O", 0.5632, 0.8071, 0.5225], ["Al", 0.2585, 0.5269, 0.4823], ["O", 0.1102, 0.0958, 0.8291], ["O", 0.0981, 0.552, 0.62], ["Nb", 0.6857, 0.9628, 0.4862], ["Al", 0.8745, 0.6702, 0.8448], ["Al", 0.96, 0.5853, 0.6052], ["O", 0.1443, 0.7242, 0.7046], ["Al", 0.4519, 0.3237, 0.2914], ["O", 0.109, 0.0507, 0.3168], ["Al", 0.7218, 0.6796, 0.2962], ["O", 0.97, 0.8489, 0.4104], ["Al", 0.4617, 0.4881, 0.5921], ["O", 0.248, 0.6471, 0.5251], ["Nb", 0.168, 0.2122, 0.3651], ["O", 0.1175, 0.3773, 0.6738], ["Al", 0.446, 0.9947, 0.7696], ["O", 0.9505, 0.7206, 0.6361], ["O", 0.0306, 0.1278, 0.6962], ["O", 0.7621, 0.5659, 0.3387], ["O", 0.5476, 0.5169, 0.6497], ["O", 0.1639, 0.1987, 0.5977], ["O", 0.128, 0.3309, 0.7878], ["O", 0.4582, 0.8758, 0.3238], ["Al", 0.951, 0.9371, 0.8161], ["O", 0.682, 0.1077, 0.3257], ["Al", 0.8774, 0.4944, 0.4975], ["O", 0.4221, 0.5736, 0.4622], ["O", 0.1491, 0.3436, 0.5196], ["Al", 0.9485, 0.9681, 0.4571], ["Al", 0.2757, 0.8776, 0.6615], ["O", 0.5723, 0.256, 0.2845], ["O", 0.9006, 0.0968, 0.4863], ["O", 0.9251, 0.2396, 0.6022], ["Al", 0.6156, 0.6126, 0.7045], ["O", 0.6447, 0.1511, 0.6259], ["Al", 0.9444, 0.7795, 0.2319], ["O", 0.8095, 0.4266, 0.622], ["Al", 0.0357, 0.4087, 0.3746], ["Al", 0.4552, 0.2853, 0.7449], ["Al", 0.5965, 0.666, 0.486], ["O", 0.5351, 0.5159, 0.2856], ["O", 0.5914, 0.2638, 0.7122], ["O", 0.9005, 0.5687, 0.4329], ["Nb", 0.9685, 0.7333, 0.7095], ["Al", 0.909, 0.1841, 0.6719], ["O", 0.1214, 0.7335, 0.3573], ["Al", 0.7203, 0.0195, 0.8249], ["Al", 0.4061, 0.7309, 0.7294], ["O", 0.3207, 0.044, 0.8814], ["Al", 0.7441, 0.8856, 0.7204], ["O", 0.6435, 0.3092, 0.3953], ["O", 0.8872, 0.2658, 0.4075], ["O", 0.9742, 0.601, 0.8641], ["O", 0.4066, 0.3151, 0.8193], ["O", 0.8291, 0.2688, 0.7049], ["O", 0.6324, 0.0705, 0.7744], ["Al", 0.2127, 0.0494, 0.2595], ["O", 0.1185, 0.463, 0.4362], ["O", 0.9193, 0.4419, 0.3357], ["Al", 0.7626, 0.2657, 0.3623], ["O", 0.9803, 0.6337, 0.2474], ["O", 0.6964, 0.5752, 0.8478], ["O", 0.9358, 0.7845, 0.3049], ["Al", 0.1764, 0.76, 0.5282], ["O", 0.2613, 0.822, 0.5922], ["O", 0.8609, 0.5463, 0.724], ["Al", 0.1271, 0.3454, 0.5975], ["O", 0.5925, 0.8898, 0.865], ["Al", 0.7265, 0.499, 0.4033], ["Al", 0.0508, 0.7493, 0.4212], ["O", 0.2984, 0.2569, 0.7067], ["O", 0.4433, 0.9665, 0.6976], ["O", 0.3083, 0.5041, 0.5935], ["O", 0.5913, 0.5688, 0.5428], ["Al", 0.9501, 0.621, 0.319], ["O", 0.3673, 0.0979, 0.775], ["O", 0.7042, 0.3827, 0.5231], ["O", 0.4355, 0.5885, 0.8274], ["Al", 0.284, 0.6577, 0.595], ["Al", 0.1651, 0.5629, 0.6884], ["O", 0.1789, 0.9672, 0.6698], ["O", 0.0897, 0.9327, 0.2152], ["O", 0.6682, 0.1104, 0.5202], ["O", 0.7694, 0.8337, 0.473], ["O", 0.7376, 0.8414, 0.3313], ["Al", 0.1729, 0.1196, 0.6599], ["Al", 0.9837, 0.2839, 0.4713], ["O", 0.3167, 0.2293, 0.2486], ["O", 0.3405, 0.7023, 0.6627], ["Al", 0.5582, 0.4065, 0.5078], ["Al", 0.9397, 0.9154, 0.3482], ["Al", 0.1665, 0.2976, 0.7247], ["O", 0.3225, 0.9854, 0.2861], ["Al", 0.2938, 0.1355, 0.8321], ["Al", 0.7635, 0.382, 0.6914], ["O", 0.379, 0.027, 0.3907], ["Al", 0.5147, 0.0502, 0.2853], ["H", 0.4967, 0.9863, 0.1968], ["H", 0.9827, 0.5668, 0.2234], ["H", 0.6167, 0.2766, 0.2496], ["H", 0.4965, 0.5365, 0.2544], ["H", 0.1662, 0.4124, 0.9132], ["H", 0.2485, 0.9748, 0.9037], ["H", 0.0747, 0.635, 0.8626], ["H", 0.8383, 0.8329, 0.9019]]}, "structure_after_r2scan": {"lattice_angstrom": [[11.0, 0.0, 0.0], [-5.5, 9.526, 0.0], [0.0, 0.0, 25.011]], "sites_fractional": [["Mo", 0.1515, 0.7388, 0.056], ["S", 0.8191, 0.4073, 0.9914], ["S", 0.817, 0.4045, 0.1168], ["Mo", 0.3184, 0.0728, 0.0543], ["S", 0.986, 0.7393, 0.9932], ["S", 0.982, 0.7381, 0.1176], ["Mo", 0.1523, 0.2404, 0.0538], ["S", 0.8182, 0.9042, 0.9918], ["S", 0.818, 0.9074, 0.1166], ["Mo", 0.3186, 0.5733, 0.0552], ["S", 0.9857, 0.2411, 0.9913], ["S", 0.9846, 0.2384, 0.1162], ["Mo", 0.4861, 0.9063, 0.054], ["S", 0.152, 0.5738, 0.9927], ["S", 0.1508, 0.5711, 0.1179], ["Mo", 0.4855, 0.4056, 0.0542], ["S", 0.1512, 0.0724, 0.9917], ["S", 0.1527, 0.0757, 0.1161], ["Mo", 0.6513, 0.7386, 0.0546], ["S", 0.3205, 0.4084, 0.9924], ["S", 0.3188, 0.4054, 0.117], ["Mo", 0.819, 0.0729, 0.0528], ["S", 0.4844, 0.7382, 0.992], ["S", 0.4862, 0.7405, 0.1173], ["Mo", 0.6519, 0.2393, 0.0532], ["S", 0.317, 0.9035, 0.993], ["S", 0.3202, 0.9075, 0.1174], ["Mo", 0.8172, 0.5718, 0.0547], ["S", 0.4842, 0.2387, 0.9913], ["S", 0.4861, 0.2389, 0.1166], ["Mo", 0.9853, 0.9067, 0.055], ["S", 0.6519, 0.5725, 0.9918], ["S", 0.6498, 0.5711, 0.1168], ["Mo", 0.9848, 0.4063, 0.0544], ["S", 0.6513, 0.0722, 0.9904], ["S", 0.6554, 0.0748, 0.1144], ["O", 0.4156, 0.3119, 0.5573], ["O", 0.4027, 0.8082, 0.7846], ["Nb", 0.2459, 0.2058, 0.5116], ["O", 0.7511, 0.0046, 0.6815], ["Al", 0.4593, 0.1904, 0.4058], ["O", 0.9707, 0.7857, 0.7876], ["Al", 0.4331, 0.7373, 0.8465], ["Al", 0.0534, 0.2086, 0.8434], ["O", 0.1863, 0.8086, 0.4666], ["O", 0.2551, 0.6276, 0.8611], ["Al", 0.6396, 0.9169, 0.3467], ["O", 0.3879, 0.2643, 0.357], ["O", 0.8126, 0.931, 0.7849], ["O", 0.9271, 0.3551, 0.5143], ["Al", 0.6447, 0.0951, 0.6985], ["O", 0.1377, 0.3344, 0.3371], ["O", 0.993, 0.6255, 0.5388], ["O", 0.5657, 0.4664, 0.7515], ["O", 0.8021, 0.749, 0.7042], ["O", 0.6342, 0.9309, 0.4161], ["O", 0.2087, 0.2444, 0.4366], ["O", 0.1151, 0.0224, 0.5006], ["O", 0.8793, 0.123, 0.856], ["O", 0.2608, 0.55, 0.7478], ["O", 0.988, 0.0566, 0.3903], ["Nb", 0.764, 0.2404, 0.5718], ["Al", 0.245, 0.4903, 0.8211], ["O", 0.5738, 0.7284, 0.7234], ["Al", 0.5354, 0.4862, 0.8204], ["Al", 0.3117, 0.8768, 0.3467], ["O", 0.9027, 0.8245, 0.8777], ["O", 0.1763, 0.3575, 0.8794], ["O", 0.6409, 0.5188, 0.45], ["O", 0.4261, 0.238, 0.4697], ["O", 0.5732, 0.0256, 0.2227], ["O", 0.7767, 0.7, 0.2266], ["O", 0.5692, 0.7935, 0.5209], ["Al", 0.264, 0.513, 0.4822], ["O", 0.1104, 0.0818, 0.8282], ["O", 0.103, 0.5398, 0.6198], ["Nb", 0.6932, 0.9503, 0.4854], ["Al", 0.8766, 0.658, 0.8476], ["Al", 0.9646, 0.5733, 0.6059], ["O", 0.1489, 0.7106, 0.7047], ["Al", 0.4626, 0.3164, 0.2907], ["O", 0.1187, 0.0404, 0.3166], ["Al", 0.7339, 0.6725, 0.2944], ["O", 0.9773, 0.8374, 0.4095], ["Al", 0.4678, 0.4764, 0.5918], ["O", 0.2512, 0.6318, 0.525], ["Nb", 0.1776, 0.2028, 0.3639], ["O", 0.1222, 0.3643, 0.6729], ["Al", 0.449, 0.9798, 0.7686], ["O", 0.9538, 0.7056, 0.6382], ["O", 0.0354, 0.1151, 0.6953], ["O", 0.7718, 0.558, 0.3381], ["O", 0.555, 0.5061, 0.6492], ["O", 0.1702, 0.1862, 0.5972], ["O", 0.129, 0.3166, 0.787], ["O", 0.4642, 0.8649, 0.3249], ["Al", 0.9509, 0.9225, 0.8172], ["O", 0.6888, 0.0968, 0.3256], ["Al", 0.8831, 0.4826, 0.4975], ["O", 0.4274, 0.558, 0.4626], ["O", 0.1552, 0.3304, 0.5189], ["Al", 0.9559, 0.9575, 0.4562], ["Al", 0.2801, 0.8643, 0.6613], ["O", 0.5805, 0.2453, 0.2837], ["O", 0.9078, 0.0856, 0.4851], ["O", 0.9303, 0.2262, 0.6015], ["Al", 0.6221, 0.5996, 0.7046], ["O", 0.649, 0.1374, 0.6251], ["Al", 0.9571, 0.7703, 0.2285], ["O", 0.8146, 0.4138, 0.6224], ["Al", 0.0425, 0.3973, 0.3738], ["Al", 0.4595, 0.2716, 0.7451], ["Al", 0.6032, 0.6543, 0.4857], ["O", 0.5477, 0.508, 0.2835], ["O", 0.5949, 0.2499, 0.7117], ["O", 0.9072, 0.5576, 0.4331], ["Nb", 0.9722, 0.7175, 0.7116], ["Al", 0.9127, 0.1697, 0.6712], ["O", 0.1289, 0.7229, 0.3569], ["Al", 0.722, 0.0071, 0.8247], ["Al", 0.4103, 0.714, 0.7292], ["O", 0.3145, 0.0325, 0.8831], ["Al", 0.7486, 0.8726, 0.7203], ["O", 0.6515, 0.2998, 0.3946], ["O", 0.8934, 0.2548, 0.4066], ["O", 0.9783, 0.5929, 0.8687], ["O", 0.4077, 0.3018, 0.818], ["O", 0.833, 0.2546, 0.704], ["O", 0.6353, 0.0564, 0.7734], ["Al", 0.2235, 0.0419, 0.259], ["O", 0.125, 0.4494, 0.4357], ["O", 0.9259, 0.4314, 0.3353], ["Al", 0.77, 0.2559, 0.3614], ["O", 0.9903, 0.6231, 0.2462], ["O", 0.6987, 0.5592, 0.8481], ["O", 0.9456, 0.7753, 0.303], ["Al", 0.1813, 0.7463, 0.5281], ["O", 0.2663, 0.8089, 0.5918], ["O", 0.8659, 0.5304, 0.7255], ["Al", 0.1327, 0.3319, 0.5971], ["O", 0.5925, 0.8778, 0.8642], ["Al", 0.7345, 0.4897, 0.4024], ["Al", 0.0573, 0.7376, 0.4209], ["O", 0.3029, 0.2439, 0.7065], ["O", 0.4478, 0.9553, 0.6966], ["O", 0.3136, 0.4912, 0.5934], ["O", 0.5978, 0.5573, 0.5426], ["Al", 0.9585, 0.6117, 0.3175], ["O", 0.3708, 0.0832, 0.7758], ["O", 0.7099, 0.3702, 0.5231], ["O", 0.439, 0.5753, 0.8265], ["Al", 0.2887, 0.6446, 0.5949], ["Al", 0.1692, 0.5496, 0.688], ["O", 0.185, 0.9548, 0.6691], ["O", 0.1044, 0.9248, 0.2143], ["O", 0.6766, 0.0985, 0.5195], ["O", 0.7777, 0.8221, 0.473], ["O", 0.7477, 0.8328, 0.3303], ["Al", 0.1781, 0.1064, 0.6597], ["Al", 0.9886, 0.2723, 0.4705], ["O", 0.3242, 0.2225, 0.2494], ["O", 0.3447, 0.6899, 0.6626], ["Al", 0.5645, 0.3957, 0.5073], ["Al", 0.9496, 0.9057, 0.3471], ["Al", 0.1713, 0.2857, 0.7242], ["O", 0.3314, 0.9775, 0.2869], ["Al", 0.2947, 0.1226, 0.8317], ["Al", 0.7673, 0.3681, 0.6915], ["O", 0.3835, 0.0169, 0.3911], ["Al", 0.5214, 0.0387, 0.2859], ["H", 0.5011, 0.962, 0.1989], ["H", 0.9975, 0.5576, 0.2229], ["H", 0.6285, 0.2685, 0.2495], ["H", 0.5119, 0.5276, 0.2512], ["H", 0.1702, 0.396, 0.913], ["H", 0.2436, 0.9804, 0.9092], ["H", 0.0779, 0.624, 0.866], ["H", 0.836, 0.8239, 0.9031]]}, "definitions": "The barrier for holes is the channel's valence edge less the insulator's, and that for electrons is the insulator's conduction edge less the channel's. By our own rule, the glass's valence edge passes over one filled level for every 20 anions, which in oxides usually puts it 0.2 to 0.7 eV under the highest, and with nitrogen can put it further. Its conduction edge passes over up to as many empty levels that are spread over fewer than ten atoms.", "run_times": ["r²SCAN and HSE06 on the channel in our DFT code, 2 runs (3 to 12 atoms): 8 to 30 s each on 16 vCPUs (AMD EPYC, Intel Xeon).", "melt, quench and vibrations of the glass with PET-MAD, 6 runs (120 atoms): 2,654 to 5,078 s each on 4 vCPUs (AMD EPYC).", "r²SCAN relaxation of the glass in our DFT code, 6 runs (120 atoms): 116 to 517 s each on 16 vCPUs (AMD EPYC, Intel Xeon).", "levels of the glass in our DFT code, once with HSE06 and twice with dielectric-dependent PBE0, 6 runs (120 atoms): 138 to 268 s each on 16 vCPUs (AMD EPYC).", "melt and quench of the film with PET-MAD, 16 runs (142 atoms): 1,192 to 1,710 s each on 4 vCPUs (Intel Xeon).", "relaxation of the sheet on the film with PET-MAD and D3, 16 runs (178 atoms): 500 to 867 s each on 4 vCPUs (AMD EPYC).", "r²SCAN+rVV10 relaxation of the stack in our DFT code, 16 runs (178 atoms): 46 to 135 s each on 16 vCPUs (AMD EPYC, Intel Xeon)."]}